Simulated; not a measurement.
{"formula": "NaBiO3", "space_group": "R-3", "property": "phonon spectrum", "method": {"name": "harmonic phonons by finite displacements in r²SCAN", "program": "The DFT code for the forces and phonopy 4.13 for the interpolation, with our own scripts for the force constants and sums", "known_error": "In our tests of r²SCAN on insulators without moments, the highest optical frequency at Γ, without any longitudinal shift, was typically 1.3% from the measured one (91 crystals) and the entropy at 298 K 1.2% (62), with nine in ten within about 6 and 4%, but one soft polar mode was 30% too low."}, "notes": ["The force constants are from frozen waves at 4 distinct wavevectors, on a superlattice that is at least 11 Å across.", "The LO–TO splitting is from Born charges and ε∞ found by perturbation theory with r²SCAN.", "The optical frequencies at Γ are without the shift of the longitudinal modes.", "The sums over the modes are given whether or not the crystal survives to each temperature, and leave out anharmonicity and thermal expansion.", "An instability between the calculated wavevectors could be missed, as could a weak one to a uniform strain.", "The Debye temperature is that of a Debye spectrum with the same mean frequency, and can lie far from the usual one, which rests on the sound waves.", "The dispersion's lines are in the reciprocal axes of the conventional cell, and run from Γ up to the wave that doubles the primitive cell. A point with * is interpolated, which is least sure for the lowest branches, and can make a real mode imaginary. At ζ = 0 the longitudinal modes have their shift for that direction.", "Wavevectors q are in the reciprocal axes of the conventional cell.", "The vibrations are calculated without spin–orbit coupling, which can shift them with such heavy atoms.", "The remaining notes are on the crystal's structure and ground state.", "The gap in r²SCAN is typically 20 to 30% too narrow, by our tests."], "structure": {"cell": {"a": 5.586, "c": 15.893}, "sites": [["Na", "6c", 0, 0, 0.1388], ["Bi", "6c", 0, 0, 0.3433], ["O", "18f", 0.0169, 0.3869, 0.9254]], "relaxed_in": "r²SCAN", "starting_structure": "a measured one from the Crystallography Open Database"}, "values": {"has_imaginary_modes": false, "highest_frequency_cm-1": 582, "optical_frequencies_at_gamma_cm-1": [99, 165, 165, 181, 182, 182, 189, 191, 191, 221, 221, 248, 261, 261, 263, 408, 408, 428, 428, 479, 492, 492, 501, 560, 560, 563, 567], "highest_longitudinal_frequency_at_gamma_cm-1": 581, "frequencies_at_zone_boundary_cm-1": {"q = (0, 0, 3/2)": [40, 40, 72, 92, 139, 139, 172, 196, 196, 199, 199, 223, 223, 230, 243, 258, 258, 270, 416, 416, 417, 417, 497, 501, 501, 544, 558, 558, 564, 577], "q = (0, 1/2, 1)": [55, 65, 80, 120, 138, 148, 157, 162, 167, 177, 198, 205, 221, 239, 247, 249, 276, 315, 408, 409, 454, 471, 479, 493, 513, 547, 553, 564, 572, 580], "q = (1/2, 0, 1/2)": [55, 62, 73, 119, 138, 143, 161, 172, 178, 181, 200, 202, 223, 223, 242, 246, 272, 325, 409, 413, 456, 467, 470, 495, 506, 549, 563, 563, 573, 579]}, "dispersion_cm-1": {"(ζ, 0, 0)": {"ζ = 0": [0, 0, 0, 99, 165, 166, 181, 182, 182, 189, 191, 191, 221, 221, 248, 261, 263, 313, 408, 408, 428, 475, 479, 492, 501, 560, 560, 563, 567, 581], "ζ = 3/4*": [42, 57, 82, 90, 141, 147, 165, 173, 183, 196, 201, 210, 224, 227, 244, 251, 264, 309, 406, 418, 435, 451, 485, 500, 515, 535, 559, 563, 565, 580], "ζ = 3/2": [55, 65, 80, 120, 138, 148, 157, 162, 167, 177, 198, 205, 221, 239, 247, 249, 276, 315, 408, 409, 454, 471, 479, 493, 513, 547, 553, 564, 572, 580]}, "(ζ, ζ, 0)": {"ζ = 0": [0, 0, 0, 99, 165, 166, 181, 182, 182, 189, 191, 191, 221, 221, 248, 261, 263, 313, 408, 408, 428, 475, 479, 492, 501, 560, 560, 563, 567, 581], "ζ = 1/3*": [69, 71, 80, 117, 122, 134, 157, 170, 176, 190, 193, 207, 225, 228, 238, 258, 266, 323, 392, 435, 458, 464, 470, 497, 508, 551, 555, 566, 574, 577], "ζ = 1/2": [55, 65, 80, 120, 138, 148, 157, 162, 167, 177, 198, 205, 221, 239, 247, 249, 276, 315, 408, 409, 454, 471, 479, 493, 513, 547, 553, 564, 572, 580]}, "(0, 0, ζ)": {"ζ = 0": [0, 0, 0, 99, 165, 165, 182, 182, 189, 191, 191, 221, 221, 228, 249, 261, 261, 263, 408, 408, 428, 428, 492, 492, 501, 542, 560, 560, 563, 576], "ζ = 3/4*": [28, 28, 51, 96, 149, 149, 180, 192, 192, 196, 196, 221, 221, 229, 246, 259, 259, 268, 410, 410, 425, 425, 497, 497, 499, 543, 559, 559, 564, 577], "ζ = 3/2": [40, 40, 72, 92, 139, 139, 172, 196, 196, 199, 199, 223, 223, 230, 243, 258, 258, 270, 416, 416, 417, 417, 497, 501, 501, 544, 558, 558, 564, 577]}}, "density_of_states": {"bin_width_cm-1": 40, "percent_of_modes": [1, 7, 5, 8, 14, 11, 9, 2, 1, 1, 7, 7, 8, 6, 10]}, "mean_frequency_cm-1": 308, "mean_frequency_by_element_cm-1": {"Na": 184, "Bi": 150, "O": 402}, "debye_temperature_of_the_mean_frequency_K": 591, "widest_gap_cm-1": 67, "branch_groups": [{"branches": 18, "range_cm-1": [0, 325], "kinetic_energy_percent": {"O": 36, "Na": 33, "Bi": 31}}, {"branches": 12, "range_cm-1": [392, 582], "kinetic_energy_percent": {"O": 96}}], "zero_point_energy_meV_per_atom": 57.3, "vibrational_free_energy_meV_per_atom": {"50 K": 57, "100 K": 55, "200 K": 43, "298 K": 24, "600 K": -74, "1000 K": -260}, "vibrational_entropy_J_per_K_mol_atoms": {"50 K": 2.0, "100 K": 6.4, "200 K": 15.4, "298 K": 22.8, "600 K": 38.3, "1000 K": 50.6}, "isochoric_heat_capacity_J_per_K_mol_atoms": {"50 K": 3.8, "100 K": 9.4, "200 K": 16.6, "298 K": 20.2, "600 K": 23.5, "1000 K": 24.4}, "isochoric_specific_heat_at_298_K_J_per_g_K": 0.361, "mean_on_site_force_constant_N_per_m": {"Na": 49, "Bi": 454, "O": 173}, "rms_displacement_along_one_axis_at_298_K_Å": {"Na": 0.117, "Bi": 0.081, "O": 0.1}, "rms_displacement_along_one_axis_at_0_K_Å": {"Na": 0.066, "Bi": 0.03, "O": 0.059}, "rms_displacement_by_axis_at_298_K_Å": {"Na": {"c": 0.116, "perpendicular to c": 0.118}, "Bi": {"c": 0.093, "perpendicular to c": 0.074}, "O": {"c": 0.103, "perpendicular to c": 0.098}}}, "ground_state": {"method": "r²SCAN", "program": "dft", "energy_above_hull_meV_per_atom": 0, "magnetic_order": "none"}, "notes_on_the_results": {"notes": ["The zone's boundary is listed only where a wave doubles the cell. The softest mode there has 82% of its kinetic energy on Bi and 16% on O, and moves the atoms mostly perpendicular to c."]}, "run_times": {"this_property": ["r²SCAN single point, 11 runs (10 atoms, 200 k-points): 10 to 26 s each on 4 vCPUs, summing to 4.2 min.", "r²SCAN single point, 37 runs (20 atoms, 100 k-points): 10 to 16 s each on 16 vCPUs (AMD EPYC), summing to 7.9 min.", "r²SCAN DFPT permittivity and Born charges with their ground state (10 atoms, 100 k-points, further k-points of its own for the field's response): 8 s on 16 vCPUs (AMD EPYC).", "phonopy, phonon spectrum and thermal properties from given force constants (10 atoms): 5 s on 4 vCPUs (AMD EPYC).", "phonopy, phonon density of states from given force constants (10 atoms): 3 s on 4 vCPUs (AMD EPYC).", "phonopy, phonon dispersion from given force constants (10 atoms): 2 s on 4 vCPUs (AMD EPYC).", "Together these used 2.4 vCPU-hours."]}}